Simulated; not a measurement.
{"material": "amorphous SiO₂/largely crystalline HfO₂ with an oxide layer of Y", "family": "dipole layers between amorphous silica and largely crystalline hafnia", "design": {"dopant": "Y", "codopant": null, "share": 50}, "added_cations_1e14_per_cm2": {"Y": 7.26}, "method": "Learned potentials made this structure. NEP89 quenched the two films, and PET-MAD relaxed them, and then, with every mass set to 25 u, melted the middle of the stack at 5000 K, held it at 3200 K for 4.5 ps, cooled it to 1400 K in 9 ps and then to 100 K, and relaxed it. r²SCAN at 500 eV (PAW, Γ point, dipole correction) then relaxed it for up to 12 steps, towards 0.12 eV/Å. Atoms tagged 0 stayed where the potentials put them, and those tagged 2 moved as one body. The undoped stacks' and crystalline oxides' values were calculated beforehand in the DFT code, with the same PAW files. A threshold shift is the vacuum step of a blank, which is the same stack with a layer of HfO₂, less this stack's.", "check_against_measurements": "This method missed its check: for six elements, differences between mean shifts were 0.32 V off, where 0.25 was allowed and predicting no change gives 0.44. That supports a large change's direction, and not its size. The other quantities are unchecked. Measured with Y alone, in other stacks: −0.14 V for 0.1 nm of its oxide, and −0.22 V for 0.7 nm (Zheng et al., IEEE Transactions on Electron Devices, 2022).", "limits": "There is no silicon channel, gate metal or fixed charge, and the layer was put at the interface by hand. The potentials have no explicit long-range electrostatics. PET-MAD's energies favour large dipoles more than r²SCAN's do, so it probably exaggerates differences between layers. The slab's free faces can set its gap. The melt's height is fixed by an assumed volume for each oxide, which the added thickness mostly repeats.", "note": "This is one small glass. Its step scatters from glass to glass by 0.6 to 1.2 V, depending on the layer, so only the mean of many is a prediction. A state's shares are as the DFT code divides it among the atoms, and another division would give other shares.", "zero_of_the_shifts": "The blank only adds HfO₂ to HfO₂, which should shift nothing, yet its vacuum step lies 0.26 ± 0.05 V from that of the stack with no layer, for an unknown cause. So the zero of these shifts is unsure by about that much, and those from the blank were mostly more negative than the measured ones.", "threshold_shift_of_all_cells_V": {"mean": -0.468, "standard_error": 0.07, "cells": 128, "mean_from_the_stack_with_no_layer": -0.203}, "r2SCAN": {"vacuum_step_hafnia_less_silica_eV": -1.862, "slab_gap_eV": 4.339, "highest_filled_state_shares": {"O": 0.95, "Si": 0.03, "Hf": 0.0, "Y": 0.01}, "lowest_empty_state_shares": {"O": 0.41, "Si": 0.0, "Hf": 0.58, "Y": 0.01}, "threshold_shift_V": -0.082, "largest_force_left_eV_per_angstrom": 0.113, "dopants": {"Y": {"effective_coordination_number": 5.53, "oxygen_bond_angstrom": 2.292, "share_of_its_oxygens_on_Si": 0.59, "share_of_its_oxygens_on_Hf": 0.48}}, "Si_O_Si_bridges": 38, "oxygens_on_one_Si": 19, "O_O_bonds": 0}, "structure_from_the_learned_potentials": {"cell_angstrom": [10.5, 10.5, 29.0], "elements": "O O O O O Si Si O Si Si Si Si O O O O O O Si O O O Si O Si Si O Si Si O O O O O O Si O O O O Si O O O O Si Si Si O O O Si Si Si O O O O O O O Si O O O Si O O Si Si O O Hf Hf O Hf Hf O Hf O O O O O Hf O O O O Hf O O Hf Hf Hf Hf Hf O Hf O O Hf Hf O O O O O O O O Hf O O Hf O Hf O O O O O Hf O O Hf O O O O O Hf O O O O Hf O Hf O O O Hf O O Y O O O O Y O Y Y O O O O O Y Y Y O Y", "tags": "11100010101011010011110001001100010111001110101101010011110111000111000021212112221112111112212111112221211122222222222121111112212221112112122211111111111111111111", "positions_angstrom": [[7.16, 0.534, 9.653], [1.185, 8.479, 9.649], [8.497, 8.174, 12.168], [3.056, 2.138, 5.182], [9.836, 2.84, 7.475], [6.588, 8.017, 8.432], [9.343, 8.395, 13.568], [6.633, 6.939, 7.228], [2.769, 8.257, 9.248], [5.746, 5.693, 6.74], [4.04, 2.215, 11.989], [9.728, 3.36, 5.921], [9.428, 9.776, 10.258], [4.387, 1.075, 16.704], [7.892, 8.933, 8.277], [0.642, 2.31, 11.889], [4.562, 0.267, 6.35], [6.863, 2.815, 7.415], [7.111, 7.422, 11.636], [3.008, 1.78, 10.797], [5.462, 1.438, 11.751], [6.785, 7.42, 9.982], [1.737, 2.535, 6.016], [1.404, 1.349, 7.092], [3.181, 6.99, 6.595], [0.782, 4.89, 9.891], [0.522, 5.616, 8.424], [4.098, 9.515, 7.216], [0.525, 9.773, 10.384], [3.531, 8.905, 13.261], [2.936, 9.624, 8.368], [5.341, 8.984, 8.105], [10.031, 4.957, 6.046], [9.572, 10.022, 13.759], [1.696, 6.51, 6.194], [1.459, 2.113, 10.54], [3.654, 8.249, 10.587], [3.86, 6.446, 12.452], [3.284, 7.019, 8.23], [5.412, 4.876, 8.101], [6.846, 2.871, 15.024], [0.788, 0.899, 9.551], [4.079, 3.852, 11.995], [1.871, 3.975, 6.785], [6.241, 6.474, 16.678], [6.883, 3.196, 5.82], [2.983, 5.109, 12.091], [5.322, 7.792, 17.01], [3.531, 8.483, 6.094], [4.584, 8.496, 15.777], [0.426, 2.668, 5.06], [4.203, 8.011, 12.099], [5.512, 3.273, 8.215], [0.095, 1.511, 8.048], [10.045, 4.922, 10.871], [7.14, 6.035, 12.45], [2.163, 5.357, 10.692], [2.124, 4.765, 13.398], [6.562, 4.777, 5.691], [10.182, 1.504, 17.022], [7.94, 2.389, 11.251], [8.432, 10.21, 9.053], [9.449, 0.382, 7.95], [4.343, 6.039, 6.015], [8.344, 2.953, 5.213], [6.637, 1.774, 10.612], [5.708, 2.78, 9.711], [5.806, 8.286, 12.19], [0.892, 5.282, 6.886], [4.426, 1.811, 5.973], [4.299, 2.592, 7.396], [5.72, 2.302, 5.125], [7.312, 1.848, 23.51], [0.336, 3.392, 19.746], [2.06, 0.704, 23.929], [2.153, 5.756, 17.789], [3.812, 1.855, 23.509], [6.494, 1.285, 14.698], [7.314, 8.367, 19.683], [2.057, 5.958, 23.937], [0.309, 3.108, 21.931], [9.06, 8.398, 23.878], [7.358, 0.845, 18.609], [9.173, 7.512, 18.645], [3.657, 3.145, 19.818], [5.564, 0.704, 23.932], [5.462, 4.308, 20.301], [1.675, 2.85, 15.943], [2.028, 9.436, 20.415], [9.338, 0.268, 18.39], [2.176, 10.205, 15.266], [0.307, 5.633, 22.122], [3.807, 7.108, 23.507], [0.38, 8.369, 19.728], [9.06, 9.766, 22.4], [5.352, 0.342, 18.299], [7.499, 2.756, 19.782], [2.028, 2.106, 19.15], [10.132, 3.385, 16.103], [9.037, 4.227, 20.309], [9.057, 5.956, 23.94], [0.309, 1.851, 23.51], [5.561, 9.769, 22.404], [6.56, 6.646, 19.627], [5.559, 5.96, 23.936], [0.607, 9.803, 18.399], [8.374, 7.758, 14.781], [0.586, 4.425, 17.943], [7.312, 0.383, 22.112], [5.559, 3.146, 23.884], [9.06, 3.143, 23.892], [2.059, 9.772, 22.401], [2.056, 8.399, 23.873], [0.309, 8.359, 21.92], [7.31, 7.105, 23.509], [0.309, 0.386, 22.114], [9.059, 4.515, 22.417], [7.319, 3.106, 21.931], [5.556, 8.4, 23.879], [1.959, 7.1, 19.367], [3.81, 8.36, 21.921], [5.204, 1.835, 19.594], [9.482, 7.381, 16.613], [2.04, 4.406, 20.342], [8.905, 9.52, 16.779], [3.624, 8.426, 19.771], [7.129, 3.905, 18.278], [7.314, 8.355, 21.922], [3.808, 5.632, 22.124], [3.583, 9.852, 18.431], [3.813, 0.386, 22.116], [5.56, 4.52, 22.414], [2.061, 3.146, 23.884], [8.066, 2.688, 16.127], [0.928, 7.299, 16.815], [10.022, 2.325, 14.351], [0.308, 7.107, 23.506], [9.062, 9.519, 20.21], [5.75, 5.254, 18.486], [9.058, 0.699, 23.93], [4.28, 7.144, 18.162], [7.311, 5.632, 22.123], [2.057, 4.519, 22.413], [3.811, 3.108, 21.927], [5.55, 9.399, 20.211], [2.059, 0.805, 17.264], [1.17, 10.098, 11.77], [5.603, 3.871, 15.35], [9.432, 1.884, 19.646], [3.44, 1.738, 13.456], [2.234, 7.813, 14.887], [9.242, 5.397, 15.929], [3.31, 3.864, 14.999], [4.432, 0.024, 14.705], [6.285, 8.884, 17.817], [3.804, 4.446, 18.216], [2.89, 5.83, 15.95], [7.637, 3.734, 13.868], [1.164, 3.302, 9.479], [8.592, 0.618, 15.31], [7.217, 5.762, 14.627], [1.068, 0.794, 13.562], [0.296, 7.755, 13.912], [9.267, 3.539, 12.342]]}, "structure_after_r2SCAN": {"cell_angstrom": [10.5, 10.5, 29.0], "elements": "O O O O O Si Si O Si Si Si Si O O O O O O Si O O O Si O Si Si O Si Si O O O O O O Si O O O O Si O O O O Si Si Si O O O Si Si Si O O O O O O O Si O O O Si O O Si Si O O Hf Hf O Hf Hf O Hf O O O O O Hf O O O O Hf O O Hf Hf Hf Hf Hf O Hf O O Hf Hf O O O O O O O O Hf O O Hf O Hf O O O O O Hf O O Hf O O O O O Hf O O O O Hf O Hf O O O Hf O O Y O O O O Y O Y Y O O O O O Y Y Y O Y", "tags": "11100010101011010011110001001100010111001110101101010011110111000111000021212112221112111112212111112221211122222222222121111112212221112112122211111111111111111111", "positions_angstrom": [[7.094, 0.486, 9.631], [1.196, 8.489, 9.695], [8.301, 8.134, 11.92], [3.056, 2.138, 5.182], [9.836, 2.84, 7.475], [6.588, 8.017, 8.432], [9.12, 8.319, 13.32], [6.633, 6.939, 7.228], [2.756, 8.248, 9.233], [5.746, 5.693, 6.74], [3.91, 2.204, 11.949], [9.728, 3.36, 5.921], [9.41, 9.79, 10.256], [3.798, 1.1, 16.524], [7.892, 8.933, 8.277], [0.407, 2.383, 11.8], [4.562, 0.267, 6.35], [6.863, 2.815, 7.415], [7.05, 7.186, 11.492], [2.874, 1.84, 10.751], [5.298, 1.361, 11.689], [6.67, 7.316, 9.905], [1.737, 2.535, 6.016], [1.404, 1.349, 7.092], [3.181, 6.99, 6.595], [0.672, 4.832, 9.848], [0.522, 5.616, 8.424], [4.098, 9.515, 7.216], [0.507, 9.796, 10.387], [3.41, 8.866, 13.086], [2.936, 9.624, 8.368], [5.341, 8.984, 8.105], [10.031, 4.957, 6.046], [9.319, 9.934, 13.598], [1.696, 6.51, 6.194], [1.314, 2.115, 10.533], [3.689, 8.111, 10.534], [3.518, 6.363, 12.556], [3.284, 7.019, 8.23], [5.412, 4.876, 8.101], [6.343, 2.806, 14.928], [0.769, 0.862, 9.532], [4.037, 3.839, 11.952], [1.871, 3.975, 6.785], [5.703, 6.426, 16.375], [6.883, 3.196, 5.82], [2.807, 4.953, 12.085], [4.755, 7.698, 16.774], [3.531, 8.483, 6.094], [4.012, 8.419, 15.575], [0.426, 2.668, 5.06], [4.079, 7.834, 12.072], [5.512, 3.273, 8.215], [0.095, 1.511, 8.048], [9.879, 4.934, 10.733], [7.325, 5.743, 12.171], [2.047, 5.235, 10.672], [1.91, 4.473, 13.304], [6.562, 4.777, 5.691], [9.638, 1.287, 16.633], [7.801, 2.3, 11.258], [8.419, 10.219, 9.048], [9.449, 0.382, 7.95], [4.343, 6.039, 6.015], [8.344, 2.953, 5.213], [6.513, 1.696, 10.591], [5.654, 2.76, 9.704], [5.702, 7.779, 12.276], [0.892, 5.282, 6.886], [4.426, 1.811, 5.973], [4.299, 2.592, 7.396], [5.72, 2.302, 5.125], [6.641, 1.769, 23.166], [-0.281, 3.311, 19.416], [1.388, 0.626, 23.586], [1.556, 5.69, 17.494], [3.141, 1.776, 23.166], [5.972, 1.227, 14.587], [6.684, 8.244, 19.379], [1.385, 5.879, 23.594], [-0.362, 3.029, 21.587], [8.388, 8.319, 23.535], [6.736, 0.742, 18.355], [8.576, 7.384, 18.376], [3.015, 3.055, 19.471], [4.893, 0.626, 23.589], [4.699, 4.326, 19.941], [1.122, 2.568, 15.615], [1.377, 9.359, 20.077], [8.713, 0.14, 18.04], [1.75, 10.098, 15.012], [-0.364, 5.555, 21.779], [3.136, 7.029, 23.164], [-0.26, 8.256, 19.426], [8.389, 9.687, 22.057], [4.74, 0.274, 18.074], [6.916, 2.609, 19.471], [1.372, 2.015, 18.855], [9.589, 3.254, 15.851], [8.405, 4.132, 19.975], [8.386, 5.877, 23.597], [-0.362, 1.772, 23.167], [4.89, 9.69, 22.061], [5.998, 6.512, 19.216], [4.888, 5.882, 23.593], [-0.037, 9.655, 18.066], [8.082, 7.662, 14.464], [0.008, 4.304, 17.59], [6.641, 0.304, 21.769], [4.888, 3.068, 23.541], [8.389, 3.064, 23.549], [1.388, 9.693, 22.057], [1.385, 8.32, 23.53], [-0.363, 8.281, 21.577], [6.639, 7.026, 23.166], [-0.363, 0.308, 21.771], [8.388, 4.436, 22.074], [6.648, 3.027, 21.588], [4.884, 8.322, 23.536], [1.339, 7.02, 19.064], [3.139, 8.281, 21.578], [4.582, 1.752, 19.378], [8.918, 7.254, 16.361], [1.415, 4.348, 19.986], [8.218, 9.412, 16.48], [2.973, 8.335, 19.455], [6.491, 3.743, 17.998], [6.643, 8.276, 21.579], [3.137, 5.554, 21.781], [2.973, 9.743, 18.112], [3.142, 0.307, 21.773], [4.888, 4.442, 22.071], [1.39, 3.067, 23.541], [7.609, 2.562, 15.957], [0.344, 7.184, 16.517], [9.462, 2.375, 14.059], [-0.364, 7.028, 23.163], [8.422, 9.437, 19.876], [5.131, 5.108, 18.103], [8.387, 0.621, 23.587], [3.688, 7.016, 17.885], [6.64, 5.553, 21.78], [1.385, 4.44, 22.07], [3.14, 3.029, 21.584], [4.895, 9.306, 19.91], [1.456, 0.637, 16.999], [1.1, 10.19, 11.781], [5.152, 3.815, 15.386], [8.843, 1.813, 19.226], [3.217, 1.755, 13.376], [1.891, 7.746, 14.577], [8.635, 5.295, 15.658], [2.906, 3.672, 15.063], [3.977, -0.018, 14.546], [5.681, 8.809, 17.572], [3.17, 4.26, 17.779], [2.346, 5.758, 15.703], [7.032, 3.651, 13.718], [1.014, 3.245, 9.406], [8.08, 0.507, 14.966], [6.74, 5.698, 14.356], [0.676, 0.957, 13.502], [0.044, 7.612, 13.511], [8.862, 3.766, 12.225]]}, "run_times": ["melt and quench of 2 cells with the learned potential PET-MAD, 64 runs (164 atoms): 2,638 to 8,267 s each on 4 vCPUs (AMD EPYC, Intel Xeon).", "r²SCAN relaxation, 128 runs (164 atoms): 107 to 719 s each on 16 vCPUs (AMD EPYC, Intel Xeon).", "HSE06 single point, 4 runs (164 atoms): 399 to 619 s each on 16 vCPUs (AMD EPYC, Intel Xeon)."]}